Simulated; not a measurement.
{"formula": "Y2CoGa", "space_group": "Amm2", "property": "electric field gradients and quadrupole couplings", "method": {"name": "r²SCAN", "program": "dft", "known_error": "In our tests on 74 crystals, none a known magnet or with a U, 83 quadrupole couplings lay typically 10% from the measured ones, but small ones can be far off, and in four salts with nearly degenerate d orbitals Fe's Mössbauer splittings were mostly 1.6 to 3 times too large."}, "notes": ["The gradients are for atoms at rest. Vzz is the tensor's principal value of largest size. A coupling is the size of eQVzz/h, for the isotope's tabulated quadrupole moment Q (Stone, IAEA, INDC(NDS)-0833, 2021). A site's number counts its element's sites in the structure's order.", "The gradients are those of the magnetic state, whose order, uneven filling of the orbitals or slight distortion can give a site a gradient or an asymmetry that the structure's symmetry forbids. Where it makes a site's atoms differ, the largest is given. An NQR line leaves out the hyperfine field of that order, which would split it.", "The remaining notes are on the crystal's structure and ground state.", "r²SCAN puts the magnetic metals Cr, Fe and Co too low in energy beside many of their compounds, so one that has been made can seem unstable, most of all where that element is among its competing phases.", "r²SCAN can give a metal moments that are too large, or that the real one lacks, and can choose the wrong order."], "caution": "Some of these results are doubtful; see the notes after them.", "structure": {"cell": {"a": 4.307, "b": 3.792, "c": 10.916}, "sites": [["Y", "2a", 0, 0, 0], ["Y", "2b", 0.5, 0, 0.2859], ["Co", "2a", 0, 0, 0.7054], ["Ga", "2b", 0.5, 0, 0.5762]], "relaxed_in": "r²SCAN", "starting_structure": "a calculated one from the Open Quantum Materials Database"}, "values": {"sites": {"Y1": {"Vzz_1e21_V_per_m2": 0.8, "asymmetry": 0.97}, "Y2": {"Vzz_1e21_V_per_m2": -2.06, "asymmetry": 0.26}, "Co": {"Vzz_1e21_V_per_m2": 4.89, "asymmetry": 0.26, "isotope": "59Co", "quadrupole_coupling_size_MHz": 49.7, "highest_NQR_line_MHz": 10.6}, "Ga": {"Vzz_1e21_V_per_m2": 8.5, "asymmetry": 0.39, "Vzz_axis": "along b", "isotope": "69Ga", "quadrupole_coupling_size_MHz": 35.1, "highest_NQR_line_MHz": 18.0}}}, "ground_state": {"method": "r²SCAN", "program": "dft", "energy_above_hull_meV_per_atom": 106, "magnetic_order": "ferromagnetic", "kind_of_order_is_decided_in_this_method": false}, "notes_on_the_results": {"notes": ["By Löwdin's projections, Ga's p orbital along the axis of Vzz holds 0.78 electrons, and the two across it 0.98 each on average. These counts move charge from anions to cations, so they compare only between sites with like neighbours, and to about 0.03 electron. In our tests such counts followed large changes of a gradient, but not always those of about 10%.", "At Y1, Y2 and Co, a coarser mesh of k-points may change the gradient by up to a quarter, or by 0.04 × 10²¹ V/m² where it is small.", "Where the asymmetry is near 1, Vzz's sign and axis say little.", "The remaining notes are on the crystal's structure and ground state.", "The magnetic order is undecided, since the lowest states are too close to rank with confidence."]}, "run_times": {"this_property": ["r²SCAN single point with electric field gradients, 2 runs (4 atoms, spin-polarised): 64 s (4,752 k-points) and 2.7 min (11,172 k-points) on 16 vCPUs (AMD EPYC).", "r²SCAN single point (4 atoms, 2,560 k-points, spin-polarised): 59 s on 16 vCPUs (AMD EPYC).", "Together these used 76 vCPU-minutes."]}}